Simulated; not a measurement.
{"formula": "V4O7", "space_group": "P-1", "property": "sound speeds, the Debye temperature, and rough estimates of the thermal conductivity", "method": {"name": "Christoffel's equation for sound, starting from the crystal as relaxed in optB86b-vdW", "program": "VASP 6.6.1", "run_in": "optB86b-vdW", "by_quantity": ["Debye temperature, longitudinal speed of sound, transverse speed of sound: optB86b-vdW, from the elastic constants"], "in_general": "The elastic constants, from strained cells in the ground state's own method, give the speeds and the Debye temperature. Cahill's model gives the conductivity of a glass, and Slack's formula a rough one for the crystal, with no scattering calculated and the anharmonicity guessed from Poisson's ratio. In our test on 51 measured crystals, with r²SCAN's elastic constants, Slack's was typically off by a factor of 2.6, either way. The ground state's own program gives the stresses. Our own scripts fit the elastic constants to them, and apply the published formulas.", "caveats": ["The ground state's runs didn't search the filling of the open d or f shell, so a state of lower energy, perhaps with a gap, may have been missed."]}, "structure": {"cell": {"a": 5.508, "b": 6.76, "c": 7.005, "alpha": 64.42, "beta": 70.68, "gamma": 75.21}, "sites": [["V", "2i", 0.1805, 0.1039, 0.2591], ["V", "2i", 0.1869, 0.0931, 0.7618], ["V", "2i", 0.2812, 0.6296, 0.5842], ["V", "2i", 0.2905, 0.6291, 0.0816], ["O", "2i", 0.0274, 0.1725, 0.019], ["O", "2i", 0.0846, 0.3902, 0.258], ["O", "2i", 0.1704, 0.7755, 0.2978], ["O", "2i", 0.2067, 0.947, 0.5649], ["O", "2i", 0.3541, 0.334, 0.5904], ["O", "2i", 0.3986, 0.5323, 0.8401], ["O", "2i", 0.4714, 0.8976, 0.8625]], "relaxed_in": "optB86b-vdW", "starting_structure": "a measured one from the Crystallography Open Database"}, "values": {"longitudinal_sound_speed_of_a_polycrystal_in_km/s": 8.31, "shear_sound_speed_of_a_polycrystal_in_km/s": 4.31, "Debye_mean_of_the_sound_speeds_in_km/s": 4.81, "highest_sound_speed_in_any_direction_in_km/s": 8.75, "lowest_sound_speed_in_any_direction_in_km/s": 3.49, "acoustic_impedance_of_a_polycrystal_in_MRayl": 39.6, "Debye_temperature_from_the_elastic_constants_in_K": 664, "least_lattice_thermal_conductivity_at_300_K_by_Cahill's_model_in_W/(m_K)": 1.48, "lattice_thermal_conductivity_at_300_K_by_Slack's_formula_in_W/(m_K)": null}, "notes_on_the_results": {"notes": ["Sound, from the elastic constants by VASP's optB86b-vdW: in a polycrystal 8.31 km/s lengthwise and 4.31 in shear, from a bulk modulus of 211 GPa, a shear modulus of 88.5 GPa and a density of 4.77 g/cm³. Its acoustic impedance is 39.6 MRayl.", "The three waves' speeds in km/s are 7.91, 4.85 and 4.16 along a; 8.24, 4.61 and 4.07 along b; 8.49, 4.54 and 3.68 along c. Over all directions they range from 3.49 to 8.75.", "Debye temperature: 664 K, from a mean speed of 4.81 km/s, which is over the single crystal's directions and weights the slowest waves most.", "Cahill's model gives 1.48 W/(m K) at 300 K for the conductivity that its lattice would have as a glass, which is roughly the least that it could have.", "In optB86b-vdW it is a metal, whose electrons carry and scatter heat, so Slack's estimate is left out."]}, "run_times": {"this_calculation": ["The learned potential PET-OMat, finite-difference Hessian to precondition DFT's relaxation, 13 runs (22 atoms): 10 to 13 s each on 4 vCPUs (Intel Xeon), summing to 2.5 min.", "VASP, optB86b-vdW relaxation in a fixed cell for the elastic constants, 13 runs (22 atoms, 504 k-points, spin-polarised): from 2.9 h (6 steps) to 9.5 h (9 steps) on 32 vCPUs, summing to 68 h.", "Together these used 2166 vCPU-hours."]}}